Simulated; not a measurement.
{"formula": "Cs3HgZn2F9", "space_group": "P-3m1", "property": "relaxed structure and formation energy", "method": {"name": "r²SCAN", "program": "dft", "known_error": "On oxides and halides in our tests, it missed measured formation enthalpies by 0.07 eV per atom and volumes by 1% on average. Its competing phases and elements may have used any of our builds. Put on one zero, their energies agreed within 0.13 meV per atom in nine of ten, but about one magnetic run in fifty ended in another state."}, "notes": ["A learned potential took the relaxation's first steps, and DFT finished it. No distortion of lower symmetry was looked for, except any that an order of spins or orbitals brings, so the crystal may be unstable against one.", "The values with spin–orbit coupling rest on a further run, with no atom moved. All the others leave it out.", "The hull is built from a list of measured and predicted phases of these elements, in the same method. Most of those were relaxed by a learned potential and then loosely by DFT, which in a few left the potential's cell as it was.", "A label such as Cs1 counts that element's sites, in the structure's order.", "The formation energy is relative to bcc Cs, solid Hg, hcp Zn and F₂ molecules.", "Our list of phases has no other structure of this formula, so none was compared.", "The gap of a halide in r²SCAN is typically 25 to 35% too narrow, by our tests."], "structure": {"cell": {"a": 6.107, "c": 7.513}, "sites": [["Cs", "1a", 0, 0, 0], ["Cs", "2d", "1/3", "2/3", 0.3349], ["Hg", "1b", 0, 0, 0.5], ["Zn", "2d", "1/3", "2/3", 0.8474], ["F", "3e", 0.5, 0, 0], ["F", "6i", 0.1776, 0.8224, 0.6839]], "relaxed_in": "r²SCAN", "before_relaxation": {"source": "a calculated one from the Alexandria database", "space_group": "P-3m1", "cell": {"a": 6.218, "c": 7.649}, "sites": [["Cs", "1a", 0, 0, 0], ["Cs", "2d", "1/3", "2/3", 0.3339], ["Hg", "1b", 0, 0, 0.5], ["Zn", "2d", "1/3", "2/3", 0.8467], ["F", "3e", 0.5, 0, 0], ["F", "6i", 0.1772, 0.8228, 0.6835]]}}, "values": {"formation_energy_eV_per_atom": -2.584, "energy_above_hull_meV_per_atom": 13, "cohesive_energy_eV_per_atom": 3.48, "band_gap_eV": 2.72, "gap_is_direct": false, "least_direct_gap_eV": 3.06, "density_g_per_cm3": 6.17, "volume_Å3_per_atom": 16.18, "magnetic_order": "none", "formation_energy_with_spin_orbit_eV_per_atom": -2.58, "band_gap_with_spin_orbit_eV": 2.68, "least_direct_gap_with_spin_orbit_eV": 3.02, "dimensions_of_bonding": 3, "is_polar": false, "nearest_neighbours_Å": {"Zn–F": 2.05, "Hg–F": 2.33, "Cs–F": 3.03}, "neighbours": {"Cs1": "12 F (6 at 3.03 and 6 at 3.05 Å) [CsF₁₂ cuboctahedron]", "Cs2": "12 F (6 at 3.06, 3 at 3.07 and 3 at 3.10 Å) [CsF₁₂ cuboctahedron]", "Hg": "6 F at 2.33 Å [HgF₆ octahedron]", "Zn": "6 F (3 at 2.05 and 3 at 2.10 Å) [ZnF₆ octahedron]", "F1": "2 Zn at 2.10 Å (180° apart) and 4 Cs (2 at 3.05 and 2 at 3.07 Å)", "F2": "1 Zn at 2.05 Å, 1 Hg at 2.33 Å (Zn–F–Hg 180°) and 4 Cs (1 at 3.03, 2 at 3.06 and 1 at 3.10 Å)"}, "shortest_distances_of_other_pairs_Å": {"Cs–Zn": 3.66, "Cs–Hg": 3.74}, "lowest_mixture_of_other_formulas": [{"formula": "Cs2HgZnF6", "space_group": "Fm-3m", "share_of_atoms": 0.667, "formation_energy_eV_per_atom": -2.5, "structure_is_from": "Alexandria"}, {"formula": "CsZnF3", "space_group": "R-3m", "share_of_atoms": 0.333, "formation_energy_eV_per_atom": -2.793, "structure_is_from": "our own calculations"}], "energy_above_that_mixture_meV_per_atom": 13}, "notes_on_the_results": {"notes": ["Through its 6 F, Hg shares corners with 6 Zn. Through its 6 F, Zn shares corners with 3 Hg and 3 Zn (Zn–F–Zn 180°). That count leaves out Cs.", "No moments survive from a start with parallel spins.", "The band gap is indirect, from A to Γ. The least direct gap lies at a point near k = (0.06, 0, 0.15). Here k is in the reciprocal axes of the conventional cell."]}, "run_times": {"relaxation_and_ground_state": ["The learned potential PET-MAD, first guess at the structure, which DFT may not use (15 atoms): 14 s on 4 vCPUs (AMD EPYC).", "r²SCAN single point, 3 runs (15 atoms): from 8 s (36 k-points) to 16 s (144 k-points) on 4 vCPUs (Intel Xeon), summing to 36 s.", "r²SCAN relaxation (15 atoms, 36 k-points, 4 steps): 11 s on 4 vCPUs (Intel Xeon).", "r²SCAN single point with band energies, 4 runs (15 atoms, 36 k-points): from 7 s (bands at 12 k-points) to 14 s (bands at 38 k-points) on 4 vCPUs (Intel Xeon), summing to 39 s.", "r²SCAN+SOC single point with band energies (15 atoms, 36 k-points, bands at 9 k-points): 5 s on 16 vCPUs (AMD EPYC).", "Together these used 8.0 vCPU-minutes."]}}